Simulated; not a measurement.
{"formula": "C13H18N2O5", "space_group": "P-1", "property": "orbital make-up of the electronic states", "method": {"name": "r²SCAN+rVV10, with Löwdin's projections of the states", "program": "our DFT code", "known_error": "In our tests on 61 crystals, our DFT code and VASP agreed within 0.05 eV on a centre and 1 point on a share nine times in ten, but another choice of orbitals often changes a share by 10 to 60% of itself, and typically moves a centre by 0.1 eV, or by 0.3 for an early metal's d and 0.7 for a metal's p."}, "notes": ["Our DFT code projects the states on free atoms' orbitals, made orthogonal by Löwdin's method, and our own script averages over energy, so counts and shares are approximate.", "A shell's centre is the mean energy of the middle 80% of its filled states, over all its element's atoms, and its marks are the means around their 10% and 90% points. Its count includes its share of the bonds, so a formally empty shell has one too.", "What a shell has below the lowest energy that is counted, as in the 2s bands of N, O and F, is left out, so its count can be short.", "Energies are from the valence-band top, and states are counted down to −12 eV. A shell may have gaps between its marks, so its centre is a mean and needn't be a level. Weight in a distant band can pull a mark far out, and the centre too.", "The shares of the highest filled and the lowest empty state are means over any states that are degenerate with them. Those within 0.3 eV can differ, since a flatter band nearby can outweigh that state.", "The rest of the states lies in shells that aren't named, such as most elements' outer s, or in no orbital, as between the atoms.", "The remaining notes are on the crystal's structure and ground state.", "In a crystal of molecules, the gap in r²SCAN+rVV10 was typically 35 to 45% narrower than by G₀W₀ in our tests."], "structure": {"cell": {"a": 5.349, "b": 7.072, "c": 17.721, "alpha": 100.21, "beta": 93.16, "gamma": 103.18}, "sites": [["C", "2i", 0.0172, 0.2409, 0.0379], ["C", "2i", 0.0237, 0.8135, 0.8857], ["C", "2i", 0.089, 0.3586, 0.8302], ["C", "2i", 0.09, 0.3778, 0.7473], ["C", "2i", 0.0996, 0.9021, 0.7435], ["C", "2i", 0.1347, 0.6632, 0.3844], ["C", "2i", 0.1659, 0.6996, 0.303], ["C", "2i", 0.1706, 0.2418, 0.1752], ["C", "2i", 0.2654, 0.9222, 0.8734], ["C", "2i", 0.3039, 0.966, 0.8011], ["C", "2i", 0.3263, 0.6913, 0.5179], ["C", "2i", 0.3839, 0.7294, 0.4382], ["C", "2i", 0.4489, 0.2507, 0.4214], ["H", "2i", -0.0062, 0.7407, 0.4094], ["H", "2i", 0.0527, 0.5048, 0.3817], ["H", "2i", 0.1194, 0.7636, 0.0956], ["H", "2i", 0.1187, 0.9294, 0.6855], ["H", "2i", 0.1721, 0.5339, 0.7462], ["H", "2i", 0.1791, 0.7667, 0.5394], ["H", "2i", 0.2343, 0.302, 0.7236], ["H", "2i", 0.2383, 0.8583, 0.3047], ["H", "2i", 0.2395, 0.5337, 0.5151], ["H", "2i", 0.2656, 0.3973, 0.977], ["H", "2i", 0.3098, 0.6262, 0.2776], ["H", "2i", 0.3642, 0.3241, 0.1693], ["H", "2i", 0.3804, 0.4223, 0.0738], ["H", "2i", 0.365, 0.2512, 0.3138], ["H", "2i", 0.4189, 0.9695, 0.9203], ["H", "2i", 0.4693, 0.8869, 0.4414], ["H", "2i", 0.4895, 0.049, 0.7896], ["H", "2i", 0.4741, 0.3499, 0.5843], ["O", "2i", 0.1279, 0.7447, 0.1517], ["O", "2i", 0.1568, 0.8262, 0.0167], ["O", "2i", 0.2257, 0.1804, 0.4312], ["O", "2i", 0.2792, 0.4342, 0.8773], ["O", "2i", 0.4778, 0.7143, 0.6465], ["N", "2i", 0.1335, 0.1977, 0.2444], ["N", "2i", 0.2394, 0.3625, 0.0301]], "relaxed_in": "r²SCAN+rVV10", "starting_structure": "a measured one from the Crystallography Open Database"}, "values": {"filled_shells": {"C 2p": {"electrons_per_atom": 2.7, "centre_eV": -4.62, "lower_mark_eV": -9.0, "upper_mark_eV": -1.5}, "H 1s": {"electrons_per_atom": 0.7, "centre_eV": -5.14, "lower_mark_eV": -9.7, "upper_mark_eV": -1.7}, "O 2p": {"electrons_per_atom": 4.7, "centre_eV": -3.46, "lower_mark_eV": -7.8, "upper_mark_eV": -0.6}, "N 2p": {"electrons_per_atom": 3.9, "centre_eV": -4.83, "lower_mark_eV": -10.0, "upper_mark_eV": -0.9}}, "shares_within_0.3_eV_of_the_valence_band_top_percent": {"O 2p": 83, "C 2p": 12, "H 1s": 2, "N 2p": 1, "the rest": 3}, "shares_within_0.3_eV_of_the_conduction_band_bottom_percent": {"C 2p": 75, "N 2p": 13, "O 2p": 7, "the rest": 5}, "shares_of_the_highest_filled_state_percent": {"O 2p": 82, "C 2p": 13, "H 1s": 2, "N 2p": 1, "the rest": 3}, "shares_of_the_lowest_empty_state_percent": {"C 2p": 74, "O 2p": 11, "N 2p": 8, "H 1s": 1, "the rest": 7}}, "ground_state": {"method": "r²SCAN+rVV10", "program": "our DFT code", "energy_above_hull_meV_per_atom": 130, "magnetic_order": "none"}, "notes_on_the_results": {"notes": ["The remaining notes are on the crystal's structure and ground state.", "Its volume ends 7% smaller than in the measured structure from which it began. The calculation leaves out thermal and zero-point expansion."]}, "run_times": {"this_property": ["Our DFT code, r²SCAN+rVV10 single point with density of states (76 atoms, 60 k-points, 352-point k-mesh for the density of states): 2.3 min on 16 vCPUs (AMD EPYC)."]}}